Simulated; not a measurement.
{"title": "On fluorinated rutile SnO₂(110), with 9.3 F per nm², one Sn atom takes 1 dmae in exchange for the surface's halide", "sort": "ligand exchange", "process": "A model of a step in thermal atomic layer etching. Materials and reagents are varied systematically, so this pair needn't be a known or workable etch.", "surface": "fluorinated rutile SnO₂(110), with 9.3 F per nm². The reacting atom is one of the top Sn atoms, chosen for its bonds to F. It starts with 5 O and 1 F as neighbours, of which 1 F is terminal.", "notation": "Each energy is that of its equation's right side less the left, so it's negative where energy is released. What isn't in square brackets is a gas. dmae is 2-dimethylaminoethoxide.", "series": [{"series": "On fluorides and fluorinated surfaces, a metal atom takes 1 dmae in exchange for the surface's halide", "what_changes": "the surface", "here": "fluorinated rutile SnO₂(110), with 9.3 F per nm²"}, {"series": "On fluorinated rutile SnO₂(110), with 9.3 F per nm², one Sn atom takes 1 of an anionic ligand in exchange for the surface's halide", "what_changes": "the ligand", "here": "dmae"}, {"series": "On fluorinated rutile SnO₂(110), with 9.3 F per nm², one Sn atom takes one dmae after another", "what_changes": "their number", "here": 1}], "method": {"slab": "The slab was cut from the bulk crystal, with 4 trilayers, of which the lowest 2 are held. Some of the top layer's O were each exchanged for two F, at places that were sought with the learned potential PET-MAD and ranked in r²SCAN+rVV10. Its back has the same ending, which is held too. For this record DFT relaxed all but the 78 held atoms of the slab's 156 (Sn₄₈O₈₄F₂₄), in a periodic cell of 11.71 by 11.71 Å at 70° (1.29 nm²) that is 35 Å high.", "dft": "Plane-wave PAW DFT in our DFT code, with a cutoff of 570 eV (around which the plane waves fade out), the Γ point alone, Gaussian smearing of 0.02 eV and a dipole correction. Each gas is one molecule in a box, at the same cutoff. Structures were converged on r²SCAN+rVV10's own forces, to 0.03 eV/Å unless a doubt says otherwise, by our optimiser, in which a learned potential only chooses the next point. Each energy is then a single point with a search for lower electronic states, magnetic ones included. The values in HSE06-D3(BJ), rev-vdW-DF2, RPBE and ωB97M-V are such single points on r²SCAN+rVV10's structures, and not those methods' own minima or saddles. RPBE has no dispersion term, so can put a state that dispersion binds, as it does a large adsorbed molecule, far too high.", "search": "Each changed surface was searched with the potential PET-MAD-S 1.6, learned from r²SCAN without spin, with D3(BJ) added, in 192 to 768 relaxations from random starts, short hot dynamics, ligands placed anew and hops of anions. Only forms in which every ligand is whole and bonded to the reacting atom, and no other metal atom has moved by over 1.6 Å, were counted. Those counts include a deeper search, from new starts and with more moves of anions, for the surface without its Sn atom and 4 F. The vacancy was also searched without the limit on moves, which gained 0.1 eV at most. Molecules' shapes and spins were searched with the learned potential OrbMol-v2. DFT relaxed the lowest one or few of each, and its own lowest is given. A lower form may exist."}, "known_errors": ["This sort missed our check against the temperatures at which chlorosilanes and TiCl₄ begin to etch fluoride powders, which tests only an order. Over 17 cases, the energy of an atom's whole removal from one flat face in r²SCAN+rVV10 put 28 of 38 like pairs (74%) in the measured order, where the mark was 75% and chance gives 50%. Those cases rest on seven slabs, and no other ligand or sort of surface was tested.", "A search with twice the effort and another seed led DFT to a form of one of the changed surfaces over 0.1 eV lower in 11 of 46 repeated cases (by up to 1.33 eV). Those repeats were made without any deeper search. On halides, slabs with 1.5 to 2.1 times the atoms changed 12 cases' energies by 0.076 eV on average (2.1% of their mean size), and by at most 0.22. VASP, on the same structures and where it found the same total moments, changed 26 cases' energies by 0.035 eV on average (1.3% of their mean size), and by at most 0.18. A finer k-mesh changed 24 cases' energies by 0.007 eV on average (0.2% of their mean size), and by at most 0.08.", "With two or more ligands on the atom, one search alone can miss a far lower form. ", "Molecules and crystals passed our check of the changes between like cases, against measured or tabulated enthalpies, which include the vibrations that these energies lack. r²SCAN+rVV10's mean errors, with their shares of the enthalpies' mean size, were 0.17 eV (5%) for 19 sublimations of halides, 0.10 eV (9%) for 13 gaseous dimers and adducts, 0.31 eV (33%) for 9 gas reactions that each exchange two to four F for Cl (half of it from InF₃ alone) and 0.33 eV (35%) for 4 reactions that form gaseous acetylacetonates. In the first two groups its values mostly lie above the enthalpies. On r²SCAN+rVV10's structures the four shares were 4, 8, 50 and 52% in HSE06-D3(BJ); 11, 10, 39 and 46% in rev-vdW-DF2; 43, 42, 41 and 53% in RPBE; 4, 5, 35 and 24% in ωB97M-V.", "Energies are electronic ones, extrapolated to no smearing, with no zero-point, thermal or entropy terms and no spin–orbit coupling. They hold for this slab and coverage, and the slab's size wasn't varied for this case.", "These are differences between minima. No barrier was calculated, nor any decomposition of the ligands, and each gas is the one written molecule, though some would condense or form larger ones."], "doubts": ["Binding on this face changes with the number of layers. On the bare slab, split water is bound about 0.1 eV (6%) more weakly than with five or six.", "Some of these results are doubtful; see the notes after them."], "values": [{"quantity": "energy to take up the last ligand from its acid", "definition": "[the starting surface] + Hdmae → [the surface with 1 dmae on its Sn atom and 1 F fewer] + HF", "eV": {"r²SCAN+rVV10": -0.7, "HSE06-D3(BJ)": -0.5, "rev-vdW-DF2": -1.04, "RPBE": -0.4}, "agreement": "The 3 methods with dispersion agree on the sign, and span 0.54 eV, or 77% of r²SCAN+rVV10's value. RPBE, without dispersion, has the same sign as r²SCAN+rVV10."}, {"quantity": "energy for the atom to leave with its ligands", "definition": "[the surface with 1 dmae on its Sn atom and 1 F fewer] → [the surface without its Sn atom and 4 F] + SnF₃(dmae)", "eV": {"r²SCAN+rVV10": 5.77, "HSE06-D3(BJ)": 5.45, "rev-vdW-DF2": 4.96, "RPBE": 2.71}, "agreement": "The 3 methods with dispersion agree on the sign, and span 0.81 eV, or 14% of r²SCAN+rVV10's value. RPBE, without dispersion, has the same sign as r²SCAN+rVV10."}, {"quantity": "energy for the atom to leave as its plain halide", "definition": "[the starting surface] → [the surface without its Sn atom and 4 F] + SnF₄", "eV": {"r²SCAN+rVV10": 5.96, "HSE06-D3(BJ)": 5.73, "rev-vdW-DF2": 4.69, "RPBE": 2.67, "ωB97M-V": 5.98}, "agreement": "The 4 methods with dispersion agree on the sign, and span 1.29 eV, or 22% of r²SCAN+rVV10's value. RPBE, without dispersion, has the same sign as r²SCAN+rVV10."}, {"quantity": "energy of the whole removal from this site", "definition": "[the starting surface] + Hdmae → [the surface without its Sn atom and 4 F] + SnF₃(dmae) + HF", "eV": {"r²SCAN+rVV10": 5.06, "HSE06-D3(BJ)": 4.94, "rev-vdW-DF2": 3.91, "RPBE": 2.31, "ωB97M-V": 5.14}, "agreement": "The 4 methods with dispersion agree on the sign, and span 1.23 eV, or 24% of r²SCAN+rVV10's value. RPBE, without dispersion, has the same sign as r²SCAN+rVV10."}], "notes": ["In the search for the surface with 1 dmae on its Sn atom and 1 F fewer, the learned potential met a form 0.79 eV below its own lowest, in which a ligand broke up or bonded to another atom than a metal's, and which DFT didn't calculate. That form was passed over, so the state may be metastable.", "HSE06-D3(BJ)'s values are less sure, since the program warned of the surface with 1 dmae on its Sn atom and 1 F fewer (gap may close)."], "states": {"about": "All of these are r²SCAN+rVV10's, unless a key names another method. An atom's number is its place in the cell, and a bonded neighbour is any atom within about 1.3 times the sum of the covalent radii. Atoms' moments are Hirshfeld's. A slab's gap and edges are those of the whole thin slab at its k-points, surface states and underside included, so they aren't the material's own. Where a molecule has no bound empty level, its LUMO is a state of its box. The dipole is the whole cell's, and is positive where its positive end is on top. Numbers differ from state to state. Positions are those of the reacting atom, its ligands and their bonded neighbours, or of the atoms around a vacancy, with the vacuum along +z.", "each": [{"state": "the starting surface", "formula": "Sn₄₈O₈₄F₂₄", "bonded_neighbours_Å": {"Sn139": "F151 1.90, O109 2.09, O123 2.09, O131 2.09, O127 2.09, O121 2.09"}, "bonds_that_tie_it_to_the_surface_Å": {"Sn139": [2.09, 2.09, 2.09, 2.09, 2.09]}, "bader_charges_e": {"Sn139": 2.65}, "gap_eV": {"r²SCAN+rVV10": 2.17, "HSE06-D3(BJ)": 3.29}, "band_edges_from_the_vacuum_eV": {"r²SCAN+rVV10": {"highest_filled": -9.93, "lowest_empty": -7.76}, "HSE06-D3(BJ)": {"highest_filled": -10.93, "lowest_empty": -7.64}}, "dipole_e_Å": -0.01, "positions_Å": "O109 7.16 0.92 16.07; O121 9.24 0.74 18.04; O123 6.62 -1.09 18.04; O127 5.08 1.10 18.04; O131 7.70 2.94 18.04; Sn139 7.16 0.92 18.15; F151 7.16 0.92 20.05"}, {"state": "the surface with 1 dmae on its Sn atom and 1 F fewer", "formula": "Sn₄₈C₄H₁₀NO₈₅F₂₃", "other_starts_relaxed_by_dft_lie_higher_by_eV": [0.0, 0.0], "bonded_neighbours_Å": {"Sn139": "O156 1.98, O109 2.07, O123 2.09, O127 2.09, O121 2.09, O131 2.10"}, "bonds_that_tie_it_to_the_surface_Å": {"Sn139": [2.07, 2.09, 2.09, 2.09, 2.1]}, "ligands'_bonds_to_metal_atoms_Å": ["dmae: O156–Sn139 1.98"], "rise_from_its_starting_place_Å": 0.0, "bader_charges_e": {"Sn139": 2.6, "O156": -1.2, "N159": -1.05, "sum over the ligands": 0.1}, "moments_muB": {"cell": -0.02, "N159": -0.42}, "gap_eV": {"r²SCAN+rVV10": 0.06, "HSE06-D3(BJ)": 0.17}, "band_edges_from_the_vacuum_eV": {"HSE06-D3(BJ)": {"highest_filled": -5.04, "lowest_empty": -4.86}}, "dipole_e_Å": 2.09, "positions_Å": "O109 7.16 0.93 16.08; O121 9.26 0.74 18.06; O123 6.62 -1.11 18.05; O127 5.09 1.11 18.12; O131 7.70 2.93 18.13; Sn139 7.17 0.91 18.15; O156 7.32 0.71 20.11; C157 6.75 1.51 21.08; C158 7.20 0.97 22.47; N159 8.62 1.09 22.66; C160 9.48 0.15 22.01; C161 9.17 2.37 23.01; H162 7.05 2.57 21.00; H163 5.65 1.45 21.10; H164 6.69 1.53 23.25; H165 6.92 -0.09 22.51; H166 9.57 0.44 20.95; H167 10.47 0.17 22.46; H168 9.05 -0.85 22.05; H169 8.45 2.94 23.59; H170 10.09 2.23 23.57; H171 9.42 2.93 22.09"}, {"state": "Hdmae", "formula": "C₄H₁₁NO", "bonded_neighbours_Å": {"H1": "O2 0.97"}, "bader_charges_e": {"H1": 0.57, "O2": -1.14, "N5": -1.05}}, {"state": "HF", "formula": "HF", "bonded_neighbours_Å": {"H1": "F2 0.92"}, "bader_charges_e": {"H1": 0.72, "F2": -0.72}}, {"state": "the surface without its Sn atom and 4 F", "formula": "Sn₄₇O₈₄F₂₀", "other_starts_relaxed_by_dft_lie_higher_by_eV": [0.21, 0.46], "bonded_neighbours_Å": {"O109": "Sn85 1.97, Sn90 1.98", "O121": "Sn135 1.94, Sn143 1.95", "O131": "Sn136 1.94, Sn143 1.95", "O123": "Sn139 1.95, Sn133 1.95", "O127": "Sn139 1.95, Sn134 1.95", "Sn139": "O123 1.95, O127 1.95, O110 2.01, O126 2.16, O129 2.16", "Sn143": "O131 1.95, O121 1.95, O111 2.01, O122 2.11, O132 2.11", "Sn133": "O123 1.95, O128 2.04, O117 2.05, O115 2.06, F144 2.09, F149 2.15"}, "gap_eV": {"r²SCAN+rVV10": 1.68, "HSE06-D3(BJ)": 2.74}, "dipole_e_Å": 1.01, "positions_Å": "O109 7.17 0.92 16.01; O121 9.44 0.78 18.42; O123 6.51 -1.29 18.44; O127 4.86 1.07 18.44; O131 7.81 3.11 18.42; Sn133 7.75 -2.73 18.02; Sn139 4.66 -0.83 18.03; Sn143 9.67 2.67 18.02"}, {"state": "SnF₃(dmae)", "formula": "SnC₄H₁₀NOF₃", "bonded_neighbours_Å": {"Sn1": "F4 1.91, F3 1.92, F2 1.92, O5 1.97, N8 2.30"}, "bader_charges_e": {"Sn1": 2.61, "F2": -0.73, "F3": -0.73, "F4": -0.72, "O5": -1.16, "N8": -1.1}, "homo_lumo_gap_eV": {"r²SCAN+rVV10": 4.85, "HSE06-D3(BJ)": 6.02}, "positions_Å": "Sn1 7.94 8.92 8.85; F2 7.70 8.45 10.70; F3 8.57 10.73 8.65; F4 6.09 9.18 8.48; O5 8.28 7.75 7.30; C6 9.61 7.35 7.07; C7 10.61 8.20 7.86; N8 10.13 8.35 9.25; C9 10.21 7.08 9.99; C10 10.87 9.40 9.97; H11 9.84 7.46 6.00; H12 9.73 6.29 7.32; H13 10.66 9.20 7.43; H14 11.61 7.75 7.84; H15 9.59 6.32 9.51; H16 9.83 7.24 11.00; H17 11.25 6.73 10.02; H18 11.92 9.10 10.09; H19 10.81 10.33 9.41; H20 10.42 9.53 10.95"}, {"state": "SnF₄", "formula": "SnF₄", "bonded_neighbours_Å": {"Sn1": "F5 1.88, F4 1.88, F2 1.88, F3 1.88"}, "bader_charges_e": {"Sn1": 2.72, "F5": -0.68}}]}, "notes_on_the_results": {"doubts": ["In the surface with 1 dmae on its Sn atom and 1 F fewer one dmae is more a radical than an anion, with a Bader charge of +0.1 and a moment of 0.8 μB.", "In the surface with 1 dmae on its Sn atom and 1 F fewer the gap has closed, or nearly, so electrons have probably moved in a way that this functional and cell describe poorly."]}, "run_times": ["r²SCAN+rVV10 relaxation in our DFT code, with the learned potential PET-MAD choosing the steps, 13 runs (151 to 171 atoms): 72 to 1,219 s each on 16 vCPUs (AMD EPYC, AMD EPYC 9755, Intel Xeon).", "r²SCAN+rVV10 single point in our DFT code, with a search for lower electronic states, 12 runs (151 to 171 atoms): 98 to 572 s each on 16 vCPUs (AMD EPYC, AMD EPYC 9755, Intel Xeon, Intel Xeon 6975P-C).", "search for low forms with the learned potential PET-MAD and D3(BJ), 5 runs (151 to 171 atoms): 2,344 to 5,797 s each on 16 vCPUs (AMD EPYC, Intel Xeon).", "search for low forms with the learned potential PET-MAD and D3(BJ) (156 atoms): 2,001 s on 32 vCPUs (Intel Xeon).", "rev-vdW-DF2 single point in our DFT code, with a search for lower electronic states, 4 runs (151 to 171 atoms): 67 to 197 s each on 16 vCPUs (AMD EPYC, Intel Xeon).", "RPBE single point in our DFT code, with a search for lower electronic states, 4 runs (151 to 171 atoms): 55 to 128 s each on 16 vCPUs (AMD EPYC, Intel Xeon).", "HSE06-D3(BJ) single point in our DFT code, with a search for lower electronic states (156 atoms): 15 s on one H200.", "ωB97M-V single point in our DFT code, with a search for lower electronic states (156 atoms): 35 s on one H200.", "HSE06-D3(BJ) single point in our DFT code, with a search for lower electronic states (171 atoms): 27 s on one H100.", "search for a molecule's low forms with the learned potential OrbMol-v2, 4 runs (2 to 20 atoms): 13 to 55 s each on 8 vCPUs (AMD EPYC, Intel Xeon).", "r²SCAN+rVV10 relaxation of a molecule in our DFT code, with the learned potential OrbMol-v2 choosing the steps, 4 runs (2 to 20 atoms): 12 to 46 s each on 16 vCPUs (AMD EPYC, Intel Xeon).", "r²SCAN+rVV10 single point of a molecule in our DFT code, with a search for lower electronic states, 3 runs (2 to 17 atoms): 32 to 51 s each on 8 vCPUs (AMD EPYC).", "rev-vdW-DF2 single point of a molecule in our DFT code, with a search for lower electronic states, 3 runs (2 to 17 atoms): 18 to 31 s each on 8 vCPUs (AMD EPYC).", "RPBE single point of a molecule in our DFT code, with a search for lower electronic states, 3 runs (2 to 17 atoms): 9 to 18 s each on 8 vCPUs (AMD EPYC).", "HSE06-D3(BJ) single point of a molecule in our DFT code, with a search for lower electronic states, 2 runs (5 to 17 atoms): 10 to 17 s each on one H200.", "ωB97M-V single point of a molecule in our DFT code, with a search for lower electronic states, 2 runs (5 to 17 atoms): 13 to 19 s each on one H200.", "HSE06-D3(BJ) single point of a molecule in our DFT code, with a search for lower electronic states (2 atoms): 19 s on 8 vCPUs (AMD EPYC).", "ωB97M-V single point of a molecule in our DFT code, with a search for lower electronic states (2 atoms): 66 s on 8 vCPUs (AMD EPYC).", "HSE06-D3(BJ) single point in our DFT code, with a search for lower electronic states, 2 runs (151 atoms): 732 to 964 s each on 16 vCPUs (AMD EPYC, Intel Xeon).", "ωB97M-V single point in our DFT code, with a search for lower electronic states, 2 runs (151 atoms): 1,204 to 1,850 s each on 16 vCPUs (AMD EPYC, Intel Xeon).", "r²SCAN+rVV10 single point of a molecule in our DFT code, with a search for lower electronic states (20 atoms): 35 s on 16 vCPUs (AMD EPYC).", "rev-vdW-DF2 single point of a molecule in our DFT code, with a search for lower electronic states (20 atoms): 45 s on 16 vCPUs (Intel Xeon).", "RPBE single point of a molecule in our DFT code, with a search for lower electronic states (20 atoms): 27 s on 16 vCPUs (Intel Xeon).", "HSE06-D3(BJ) single point of a molecule in our DFT code, with a search for lower electronic states (20 atoms): 14 s on one H100.", "ωB97M-V single point of a molecule in our DFT code, with a search for lower electronic states (20 atoms): 28 s on one H100."]}